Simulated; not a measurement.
{"formula": "Cd4SeS3", "space_group": "Pmn2_1", "property": "point defect", "of": {"defect": "interstitial H"}, "method": {"name": "HSE06 supercell at one k-point, with the atoms held where r²SCAN+rVV10 left them after a search in PBEsol, and corrected for its size", "program": "VASP 6.6.1, with our DFT code for the band gap and the permittivities, and pydefect 0.10.1 for the correction", "known_error": "Hydrogen's levels were 0.09 eV from measured ones on average in eight semiconductors."}, "notes": ["Charges from +1 to −1 were calculated, in a supercell of 48 atoms whose images lie 9.9 Å apart. There, at one mean-value k-point, away from Γ, VASP relaxed 13 defect structures with PBEsol, and then, with r²SCAN+rVV10, the best at each charge that the defect held. A relaxation stops, often at its first step in the second functional, once it is predicted to gain under 4 meV more in the first or 8 meV in the second, and that gain is counted. One that runs out of steps may have up to 50 meV left. The size correction (after Kumagai and Oba) uses a static permittivity of 8.8 to 9.4 by axis.", "Only its likeliest places were calculated, so a lower one may have been missed. Only the nearest neighbours are listed, so longer bonds may be left out.", "The remaining notes are on the crystal's structure and ground state.", "The gap in r²SCAN+rVV10 is typically 20 to 30% too narrow, by our tests."], "caution": "Some of these results are doubtful; see the notes after them.", "values": {"host_band_gap_eV": 2.04, "stable_charges": [1, -1], "further_charges_may_be_stable": true, "transition_levels": [{"charges": "+1/-1", "above_valence_band_eV": 1.99, "below_conduction_band_eV": 0.06}]}, "structure": {"cell": {"a": 8.371, "b": 7.25, "c": 6.812}, "sites": [["Cd", "2a", 0, 0.163, 0], ["Cd", "2a", 0, 0.8217, 0.4838], ["Cd", "4b", 0.2439, 0.6624, 0.9828], ["Se", "2a", 0, 0.1649, 0.6116], ["S", "2a", 0, 0.8295, 0.1113], ["S", "4b", 0.2491, 0.3342, 0.1104]], "relaxed_in": "r²SCAN+rVV10", "starting_structure": "a calculated one from the Alexandria database"}, "ground_state": {"method": "r²SCAN+rVV10", "program": "our DFT code", "energy_above_hull_meV_per_atom": 2, "magnetic_order": "none"}, "notes_on_the_results": {"notes": ["VASP then ran HSE06 on three of the defect's structures and on the perfect cell, with the atoms held. Those are the states that were stable in r²SCAN or might become so, and the hybrid hasn't tested any other charge. The valence-band top is the perfect cell's highest level, moved by r²SCAN's step from its k-point to the true top, and the gap of 2.0 eV is HSE06's by our DFT code.", "As the Fermi level rises through the gap, the defect's charge goes from +1 to −1. (+1/−1) lies 1.99 eV above the valence-band top and 0.06 eV below the conduction-band bottom. It takes more than one electron at once, but there the charge 0 lies 0.03 eV higher by a hydrogen-like estimate, so near that a negative U isn't shown.", "Counting from the valence-band top, the study from r²SCAN+rVV10's energies, in the same gap, has (+1/−1) at 1.81 eV.", "At a charge of +1, it has 1 S at 1.35 Å. At a charge of −1, it has 2 Cd at 1.97 Å.", "The level (+1/−1) lies so near the conduction-band bottom that the charge −1 may not be stable."]}, "run_times": {"this_property": ["Our DFT code, r²SCAN single point, 2 runs (16 atoms): 15 s (24 k-points) and 40 s (96 k-points) on 4 vCPUs (AMD EPYC).", "Our DFT code, r²SCAN single point with band energies (16 atoms, 24 k-points, bands at 72 k-points): 18 s on 16 vCPUs (AMD EPYC).", "Our DFT code, r²SCAN single point with band energies (16 atoms, 24 k-points, bands at 5 k-points): 21 s on 4 vCPUs (AMD EPYC).", "Our DFT code, HSE06 single point (16 atoms, 36 k-points): 2.8 min on 16 vCPUs (AMD EPYC).", "Our DFT code, r²SCAN single point with band energies (16 atoms, 54 k-points, bands at 4 k-points): 33 s on 4 vCPUs (Intel Xeon Platinum 8259CL).", "Our DFT code, r²SCAN DFPT Γ-point phonons, permittivity and Born charges with their ground state (16 atoms, 36 k-points, 100-point k-mesh for the density and further k-points of its own for the field's response): 7.2 min on 4 vCPUs (Intel Xeon 6975P-C).", "pydefect, finite-size charge corrections, 15 runs: 2 to 4 s each on 4 vCPUs (AMD EPYC), summing to 35 s.", "Its runs, timed or not, include those on the perfect crystal, and the semilocal search for the defect's structures."]}}